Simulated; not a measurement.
{"title": "The residual resistivity of Al3Ta (D022) with a long-range order of 0.75", "composition, at.%": {"Ta": 25.0, "Al": 75.0}, "the perfect crystal": "Al3Ta (D022), I4/mmm (139)", "series": ["The residual resistivity of Al3Ta (D022) as it loses its order", "The residual resistivity of aluminides with a long-range order of about 0.75"], "method": "The Kubo–Greenwood formula, summed by our own script on the levels and velocities of plane-wave PAW DFT in VASP 6.6.1, in r²SCAN, PBEsol and LDA, all on structures that PBEsol relaxed at 400 eV on 2×2×2 k-points. Each method has one self-consistent run on each cell, on 8 other inequivalent k-points, at 400 eV, with a Gaussian smearing of 0.1 eV and the PBE PAW datasets Al and Ta. The runs have no spin, and no moments were tried. A periodic cell conducts perfectly by itself, so each one's conductivity, as a mean over directions, was summed with an added scattering rate η of 0.1 to 0.5 eV (a Lorentzian's half width), and fitted to 1/(ρ + aη) + cη. The result is the cells' mean ρ, and the extrapolation is our own. The atoms are at rest, so it leaves out phonons, as well as grain boundaries, surfaces, spin–orbit coupling and localisation beyond the cell.", "structures found by": "Three supercells of different shapes each had 48 Ta and 144 Al sites. In each, 9 random atoms of each element swapped places. The long-range order is 1 less the shares of each element's sites that hold the other, so that 0 is random. Each cell was shaken and relaxed on the learned potential PET-MAD, and PBEsol then relaxed its atoms and its cell. The disorder is frozen in, and wasn't annealed. We didn't calculate whether the crystal would hold so much, or would hold it in this form, so a real film may instead have other defects, clusters or a second phase.", "our tests": "We compared about 680 of our results with about 3 defects for each 100 sites, in PBEsol, with the dilute limit by another method and program, which they needn't match exactly. In hosts with ample carriers, about 530 defects with no spin gave a median of 0.99 times that limit, with four fifths between 0.78 and 1.22 times, and all between 0.3 and 2.5. Another 70 weak scatterers, whose limit is under 5 µΩ·cm, gave 0.8 to 2.3 times, and 34 that were run with spin 0.2 to 1.9. In semimetals and other hosts with few carriers, 46 gave 0.1 to 3.3 times. That leaves out the cases that we call unresolved and ten whose guests lay in another place, and no larger amount was compared. The functionals share these errors, so their spread is no bound on them.", "lab check": "This method narrowly passed its lab check on crystals. r²SCAN (or PBEsol, for three with moments) was off by a factor of 1.32 on average, where our limit for passing is 1.35, against the measured residual resistivities of 21 crystals with 2 to 26% of vacancies or solutes. It gave 0.6 to 1.3 times the measured value, but 3.5 times for one nitride whose perfect crystal is unstable. It put in the right order all ten pairs that differ only in amount, and whose measured values differ by over 20%. None had interstitials or exchanged atoms, and none was of NiAl, TiN, Ru, Mo, Rh or Ir.", "doubts": ["The perfect crystal should give zero, but gives 67 µΩ·cm in r²SCAN, 23 µΩ·cm in PBEsol and 28 µΩ·cm in LDA, as the fit can take low transitions between a crystal's own bands for scattering. This value may be too high by about as much.", "Spin–orbit coupling, which these values lack, raised the resistivity of a lone defect of their sort by 147% in our other runs.", "Some of these results are doubtful; see the notes after them."], "results": {"r²SCAN": {"the residual resistivity, in µΩ·cm": 219, "the same from each cell alone, µΩ·cm": [226, 253, 178], "the same from η of 0.2 to 0.6 eV, µΩ·cm": 217, "the same for the perfect crystal, which should give zero, µΩ·cm": 67.0, "states at the Fermi level, per eV and atom": 0.33, "the perfect crystal's states there": 0.15, "energy over the perfect crystal, eV per atom": 0.139}, "PBEsol": {"the residual resistivity, in µΩ·cm": 210, "the same from each cell alone, µΩ·cm": [214, 245, 172], "the same from η of 0.2 to 0.6 eV, µΩ·cm": 207, "the same for the perfect crystal, which should give zero, µΩ·cm": 23.2, "states at the Fermi level, per eV and atom": 0.36, "the perfect crystal's states there": 0.17, "energy over the perfect crystal, eV per atom": 0.122}, "LDA": {"the residual resistivity, in µΩ·cm": 211, "the same from each cell alone, µΩ·cm": [215, 247, 172], "the same from η of 0.2 to 0.6 eV, µΩ·cm": 208, "the same for the perfect crystal, which should give zero, µΩ·cm": 28.4, "states at the Fermi level, per eV and atom": 0.36, "the perfect crystal's states there": 0.16, "energy over the perfect crystal, eV per atom": 0.128}}, "the methods' range, as % of their mean": 4, "each element's rough share of the states at the Fermi level within the atoms' spheres, in r²SCAN, %": {"Ta": 82, "Al": 18}, "the relaxed cells, in PBEsol": {"density, g/cm³": 6.82, "the perfect crystal's density, g/cm³": 6.97, "swelling over the perfect crystal with as many sites, % by volume (unsure by 0.5 points or more)": 2.2, "the largest principal strain of any cell against the perfect crystal, at equal volumes, % (unsure by up to 2 points)": 2.5, "rms move of the atoms from their sites, Å": 0.07, "shortest and typical distance from an atom of the first element to the nearest of the second, Å": {"Ta–Ta": [2.69, 2.88], "Ta–Al": [2.68, 2.73], "Al–Al": [2.64, 2.73]}}, "the first cell": {"vectors, Å": [[-7.806, 7.772, -8.372], [3.901, 11.685, 8.398], [11.711, 3.879, -8.38]], "atoms, Å": [["Al", 3.92, 11.63, -12.66], ["Al", -5.83, 7.81, -6.29], ["Al", 3.91, 13.57, -14.68], ["Al", -1.93, 9.72, -8.37], ["Al", 0.02, 9.73, -10.52], ["Al", -1.95, 11.6, -10.5], ["Al", -3.86, 7.76, -8.37], ["Al", -3.89, 7.8, -4.24], ["Al", -1.87, 7.79, -6.3], ["Al", -3.83, 9.73, -6.33], ["Al", 9.75, 9.74, -8.41], ["Al", -0.01, 5.88, -2.07], ["Al", -1.95, 7.79, -2.12], ["Al", 0.01, 7.79, -4.17], ["Al", 1.97, 7.79, -6.24], ["Al", 0.04, 9.74, -6.28], ["Al", 1.97, 9.73, -8.37], ["Al", 3.94, 9.71, -10.5], ["Al", 1.99, 11.63, -10.5], ["Al", 0.03, 3.86, 0.02], ["Al", 11.71, 7.8, -4.24], ["Al", -5.81, 11.66, -6.32], ["Al", 11.7, 9.75, -6.31], ["Al", 1.98, 5.91, 0.0], ["Al", 3.87, 5.84, -2.08], ["Al", 1.93, 7.83, -2.05], ["Al", 3.92, 7.77, -4.17], ["Al", 5.85, 7.88, -6.24], ["Al", 3.89, 9.76, -6.23], ["Al", 5.83, 9.76, -8.38], ["Al", 7.8, 9.73, -10.52], ["Al", 5.83, 11.6, -10.53], ["Al", -3.92, 11.64, -4.19], ["Al", -1.93, 11.68, -6.29], ["Al", -3.87, 13.58, -6.29], ["Al", 5.84, 5.8, -4.17], ["Al", 5.9, 5.83, -0.07], ["Al", 0.04, 13.55, -10.53], ["Al", 5.84, 7.8, -2.11], ["Al", 7.76, 7.79, -4.16], ["Al", 9.7, 7.85, -6.3], ["Al", 7.77, 9.76, -6.27], ["Al", 1.93, 13.63, -8.38], ["Al", 3.86, 13.59, -10.46], ["Al", 1.97, 15.57, -10.46], ["Al", -1.99, 9.74, -0.07], ["Al", 0.01, 9.75, -2.06], ["Al", -1.97, 11.66, -2.11], ["Al", -0.01, 11.68, -4.17], ["Al", 1.96, 11.68, -6.27], ["Al", 0.0, 13.57, -6.3], ["Al", 11.7, 11.66, -4.18], ["Al", 1.93, 7.8, 2.08], ["Al", 0.03, 9.74, 2.12], ["Al", 1.97, 9.73, 0.03], ["Al", 3.89, 9.82, -2.07], ["Al", 1.93, 11.69, -2.05], ["Al", 3.88, 11.71, -4.16], ["Al", 5.83, 11.69, -6.27], ["Al", 3.9, 13.61, -6.25], ["Al", 5.8, 13.58, -12.54], ["Al", 5.83, 13.6, -8.48], ["Al", 5.83, 15.59, -10.51], ["Al", 5.86, 17.47, -8.31], ["Al", -3.92, 13.59, -2.12], ["Al", 5.85, 19.38, -10.48], ["Al", 3.99, 7.81, 0.01], ["Al", 3.88, 7.78, 4.18], ["Al", 5.86, 7.8, 2.08], ["Al", 3.89, 9.8, 2.12], ["Al", 5.83, 9.79, 0.02], ["Al", 7.79, 9.78, -2.07], ["Al", 5.85, 11.7, -2.07], ["Al", 7.8, 11.67, -4.18], ["Al", 9.74, 11.64, -6.29], ["Al", 7.76, 13.6, -6.28], ["Al", 7.72, 7.83, -0.01], ["Al", -0.04, 15.55, -4.16], ["Al", 1.95, 15.55, -6.25], ["Al", 7.77, 9.78, 2.11], ["Al", 1.93, 17.45, -8.33], ["Al", 3.92, 17.47, -10.47], ["Al", 9.78, 11.63, -2.07], ["Al", -1.97, 13.56, 0.01], ["Al", -0.02, 13.59, -2.04], ["Al", -2.02, 15.54, -2.03], ["Al", 11.73, 15.55, -4.12], ["Al", 1.95, 11.7, 2.13], ["Al", 0.03, 13.59, 2.12], ["Al", 1.93, 13.63, 0.02], ["Al", 3.91, 13.61, -2.1], ["Al", 1.97, 15.54, -2.07], ["Al", 5.86, 15.53, -6.25], ["Al", 3.91, 17.49, -6.23], ["Al", 5.8, 21.37, -8.3], ["Al", -3.98, 17.48, -2.02], ["Al", 13.67, 15.56, -2.08], ["Al", 3.88, 11.66, 4.25], ["Al", 5.83, 11.69, 2.14], ["Al", 3.92, 13.61, 2.14], ["Al", 5.85, 13.62, 0.01], ["Al", 7.8, 13.62, -2.07], ["Al", 5.91, 15.58, -2.1], ["Al", 7.87, 15.55, -4.17], ["Al", 9.76, 15.57, -6.27], ["Al", 7.81, 17.47, -6.29], ["Al", -0.03, 17.49, -2.02], ["Al", -2.04, 19.4, -2.03], ["Al", -0.07, 19.43, -4.1], ["Al", 1.93, 19.42, -6.23], ["Al", 7.76, 13.58, 2.15], ["Al", 9.73, 13.58, -4.2], ["Al", 11.73, 13.57, -2.06], ["Al", 9.77, 15.58, -2.03], ["Al", 3.83, 21.32, -6.22], ["Al", 0.0, 15.57, 0.04], ["Al", 0.04, 15.56, 4.17], ["Al", 2.03, 15.55, 2.1], ["Al", -3.82, 5.84, -6.32], ["Al", 2.05, 17.49, 0.01], ["Al", 3.95, 17.49, -2.05], ["Al", 1.97, 19.44, -2.06], ["Al", 9.65, 5.81, -8.29], ["Al", -0.07, 1.92, -2.03], ["Al", -2.0, 3.91, -2.07], ["Al", 0.01, 3.88, -4.15], ["Al", 5.85, 15.55, 2.16], ["Al", 0.04, 5.83, -6.3], ["Al", 2.0, 5.84, -8.29], ["Al", 7.85, 17.54, -2.07], ["Al", 2.02, 7.76, -10.47], ["Al", 7.87, 19.44, -4.26], ["Al", 9.74, 19.39, -6.3], ["Al", 7.82, 21.41, -6.31], ["Al", -3.88, 9.71, -10.43], ["Al", 1.99, 3.9, -2.05], ["Al", 3.89, 3.87, -4.21], ["Al", 5.83, 3.78, -6.25], ["Al", 5.85, 5.86, -8.3], ["Al", 11.72, 17.56, -2.04], ["Al", 5.88, 7.78, -10.47], ["Al", 11.71, 15.52, 0.05], ["Al", 7.81, 3.83, -4.26], ["Al", 7.78, 5.9, -6.29], ["Ta", 11.64, 3.88, -8.35], ["Ta", 1.89, 21.31, -4.13], ["Ta", -1.91, 5.82, -4.23], ["Ta", 0.05, 7.78, -8.42], ["Ta", 2.02, 9.68, -12.59], ["Ta", 1.91, 5.84, -4.15], ["Ta", 3.91, 7.81, -8.32], ["Ta", 5.92, 9.66, -12.68], ["Ta", 3.96, 3.95, -0.02], ["Ta", 7.77, 7.87, -8.38], ["Ta", 9.78, 5.88, -4.22], ["Ta", -1.91, 9.72, -4.18], ["Ta", 0.02, 11.65, -8.43], ["Ta", -0.04, 7.84, 0.03], ["Ta", 1.95, 9.75, -4.14], ["Ta", 3.89, 11.67, -8.37], ["Ta", 7.72, 13.58, -10.58], ["Ta", 1.93, 5.85, 4.1], ["Ta", 5.83, 9.78, -4.12], ["Ta", 7.79, 11.69, -8.42], ["Ta", 9.74, 9.72, -4.18], ["Ta", -1.93, 13.66, -4.2], ["Ta", -0.02, 11.64, 0.06], ["Ta", 1.9, 13.61, -4.17], ["Ta", 3.91, 15.55, -8.35], ["Ta", 3.91, 15.63, -4.14], ["Ta", 1.94, 9.72, 4.21], ["Ta", 3.89, 11.72, 0.04], ["Ta", 5.89, 13.62, -4.17], ["Ta", 7.79, 15.51, -8.41], ["Ta", -1.99, 17.48, -4.14], ["Ta", -1.9, 17.54, 0.09], ["Ta", 7.8, 11.69, 0.02], ["Ta", 9.77, 13.6, 0.0], ["Ta", 3.92, 19.34, -8.35], ["Ta", 3.91, 19.36, -4.1], ["Ta", 5.84, 19.49, -6.27], ["Ta", 1.81, 17.49, -4.14], ["Ta", 1.97, 13.65, 4.24], ["Ta", 3.95, 15.54, -0.01], ["Ta", 5.99, 17.5, -4.19], ["Ta", 7.8, 19.38, -8.35], ["Ta", 5.82, 13.59, 4.32], ["Ta", -5.82, 9.68, -8.4], ["Ta", 7.77, 15.56, 0.06], ["Ta", 3.99, 5.82, -6.2], ["Ta", 9.81, 17.49, -4.15], ["Ta", 9.68, 3.87, -6.28]]}, "notes_on_the_results": {"doubts": ["The perfect crystal has few or slow carriers, which so few k-points sample poorly, so with few or weak defects the value may be off severalfold."]}, "run_times": ["relaxations with the learned potential PET-MAD, and not DFT, 4 runs (192 atoms): 20 to 38 s each on 4 vCPUs (AMD EPYC, Intel Xeon).", "PBEsol relaxation, in VASP, 4 runs (192 atoms): 233 to 845 s each on 32 vCPUs (AMD EPYC, Intel Xeon).", "r²SCAN single point with optical matrix elements, in VASP, 6 runs (192 atoms): 601 to 1,731 s each on 32 vCPUs (AMD EPYC).", "PBEsol single point with optical matrix elements, in VASP, 6 runs (192 atoms): 371 to 1,093 s each on 32 vCPUs (AMD EPYC, Intel Xeon).", "LDA single point with optical matrix elements, in VASP, 6 runs (192 atoms): 420 to 1,014 s each on 32 vCPUs (AMD EPYC, Intel Xeon)."]}